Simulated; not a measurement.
{"formula": "TbZnB5O10", "space_group": "P2_1/c", "property": "Bader charges", "method": {"name": "r²SCAN, with Bader's analysis of the density", "program": "our DFT code", "known_error": "In our tests on ten compounds of lanthanides with 4f in the core, our DFT code's charge on the lanthanide was 0.03 to 0.08 e higher than VASP's, and no other element's differed by more."}, "notes": ["Sites are numbered by element in the order of the structure's list, and are given only where an element's atoms differ by 0.05 e or more.", "A Bader charge is not an oxidation state: in a salt it's usually smaller, and in an alloy it also counts how the atoms share the space.", "Our own script averages the atoms' charges, and gives any maximum of the density on a bond between two like atoms of a non-metal or metalloid to those atoms.", "The remaining notes are on the crystal's structure and ground state.", "Tb is calculated as trivalent, with its 4f electrons held in the core, so their moment and levels are left out. Its PAW file is pslibrary's, regenerated with an added f projector that was set by agreement with VASP.", "Tb's filled 4f level can really lie above the anions' bands, and narrow the gap greatly.", "The gap in r²SCAN is usually too narrow, unless a real 4f level lies inside it."], "values": {"mean_charges_e": {"Tb": 2.31, "Zn": 1.42, "B": 2.43, "O": -1.59}, "charges_of_unlike_sites_e": {"O1": -1.62, "O2": -1.6, "O3": -1.55, "O4": -1.6, "O5": -1.58, "O6": -1.59, "O7": -1.62, "O8": -1.62, "O9": -1.51, "O10": -1.59}, "mean_basin_volumes_Å3": {"Tb": 13.4, "Zn": 9.3, "B": 1.3, "O": 12.3}}, "structure": {"cell": {"a": 8.549, "b": 7.595, "c": 12.277, "beta": 130.44}, "sites": [["Tb", "4e", 0.0553, 0.1825, 0.2392], ["Zn", "4e", 0.4804, 0.59, 0.8736], ["B", "4e", 0.0861, 0.6748, 0.6048], ["B", "4e", 0.1512, 0.6019, 0.9926], ["B", "4e", 0.2788, 0.0313, 0.0562], ["B", "4e", 0.3384, 0.5746, 0.2561], ["B", "4e", 0.4774, 0.1881, 0.9122], ["O", "4e", 0.0246, 0.731, 0.9789], ["O", "4e", 0.0951, 0.107, 0.9193], ["O", "4e", 0.1159, 0.5545, 0.8734], ["O", "4e", 0.1895, 0.7045, 0.2275], ["O", "4e", 0.2343, 0.5293, 0.6499], ["O", "4e", 0.3074, 0.5331, 0.1243], ["O", "4e", 0.3125, 0.0915, 0.8026], ["O", "4e", 0.3276, 0.6261, 0.5095], ["O", "4e", 0.4229, 0.1514, 0.4297], ["O", "4e", 0.4557, 0.1488, 0.1373]], "relaxed_in": "r²SCAN", "starting_structure": "a measured one from the Crystallography Open Database"}, "ground_state": {"method": "r²SCAN", "program": "our DFT code", "energy_above_hull_meV_per_atom": 3, "magnetic_order_without_4f_moments": "none"}, "run_times": {"this_property": ["Our DFT code, r²SCAN single point with Bader charges (68 atoms, 75 k-points): 87 s on 16 vCPUs (AMD EPYC)."]}}